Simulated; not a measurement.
{"formula": "NaZnHP2O7", "space_group": "P-1", "property": "relaxed structure and formation energy", "method": {"name": "r²SCAN", "program": "dft", "known_error": "On oxides and halides in our tests, it missed measured formation enthalpies by 0.07 eV per atom and volumes by 1% on average. Its competing phases and elements may have used one too. Put on one zero, their energies agreed within 0.13 meV per atom in nine of ten, but about one magnetic run in fifty ended in another state."}, "notes": ["The hull is built from a list of measured and predicted phases of these elements, in the same method. Most of those were relaxed by a learned potential and then loosely by DFT, which in a few left the potential's cell as it was.", "A label such as P1 counts that element's sites, in the structure's order.", "The formation energy is relative to bcc Na, hcp Zn, H₂ molecules, black P (measured enthalpies usually start from red P or else from white P, which lies higher) and O₂ molecules.", "Our list of phases has no other structure of this formula, so none was compared.", "The gap in r²SCAN is typically 20 to 30% too narrow, by our tests."], "values": {"formation_energy_eV_per_atom": -2.152, "energy_above_hull_meV_per_atom": 0, "cohesive_energy_eV_per_atom": 4.78, "band_gap_eV": 5.5, "gap_is_direct": false, "least_direct_gap_eV": 5.65, "density_g_per_cm3": 3.39, "volume_Å3_per_atom": 10.74, "magnetic_order": "none", "dimensions_of_bonding": 3, "is_polar": false, "nearest_neighbours_Å": {"H–O": 1.05, "P–O": 1.5, "Zn–O": 2.02, "Na–O": 2.35}, "neighbours": {"Na": "7 O at 2.35 to 2.94 Å [2 more O at 3.40 to 3.49 Å]", "Zn": "6 O at 2.02 to 2.29 Å [ZnO₆ octahedron, uneven bonds, angles 79 to 99°]", "H": "2 O at 1.05 and 1.42 Å (170° apart)", "P1 and P2": "4 O at 1.50 to 1.61 Å", "O1, O6 and O7": "1 P at 1.50 to 1.51 Å, 1 Zn at 2.02 to 2.05 Å (P–O–Zn 127 to 137°) and 1 Na at 2.35 to 2.55 Å", "O2": "1 H at 1.42 Å, 1 P at 1.52 Å and 2 Na at 2.40 and 2.43 Å", "O3": "2 P at 1.59 and 1.61 Å (137° apart)", "O4": "1 H at 1.05 Å, 1 P at 1.57 Å, 1 Zn at 2.29 Å (P–O–Zn 142°) and 1 Na at 2.94 Å", "O5": "1 P at 1.54 Å, 2 Zn at 2.13 and 2.15 Å and 1 Na at 2.63 Å"}, "shortest_distances_of_other_pairs_Å": {"Na–P": 3.09, "Zn–Zn": 3.3, "Na–Zn": 3.45, "Na–Na": 3.89}, "lowest_mixture_of_other_formulas": [{"formula": "NaZn2(HPO4)(PO4)", "space_group": "P-1", "share_of_atoms": 0.417, "formation_energy_eV_per_atom": -2.126, "structure_is_from": "the Materials Project"}, {"formula": "NaZnP3O9", "space_group": "I-43d", "share_of_atoms": 0.333, "formation_energy_eV_per_atom": -2.3, "structure_is_from": "the Materials Project"}, {"formula": "Na2H2P2O7", "space_group": "Fddd", "share_of_atoms": 0.155, "formation_energy_eV_per_atom": -2.112, "structure_is_from": "the Materials Project"}, {"formula": "Na(H3PO4)(H2PO4)", "space_group": "P2_1/c", "share_of_atoms": 0.095, "formation_energy_eV_per_atom": -1.775, "structure_is_from": "the Materials Project"}], "energy_above_that_mixture_meV_per_atom": -4}, "measured": ["The calculation began from the structure of COD 1534913 (Kristallografiya 36, 1151, 1991).", "Measured: volume 10.75 Å³/atom (diffraction)."], "structure": {"cell": {"a": 6.483, "b": 6.523, "c": 6.687, "alpha": 66.48, "beta": 83.99, "gamma": 87.51}, "sites": [["Na", "2i", 0.159, 0.3118, 0.239], ["Zn", "2i", 0.3528, 0.7177, 0.3769], ["H", "2i", 0.2143, 0.5772, 0.7972], ["P", "2i", 0.1412, 0.2615, 0.7196], ["P", "2i", 0.3784, 0.8352, 0.8647], ["O", "2i", 0.0372, 0.7648, 0.3968], ["O", "2i", 0.0903, 0.3829, 0.8708], ["O", "2i", 0.2094, 0.0149, 0.8777], ["O", "2i", 0.2943, 0.7292, 0.7162], ["O", "2i", 0.3303, 0.3648, 0.554], ["O", "2i", 0.3823, 0.6626, 0.0948], ["O", "2i", 0.4207, 0.048, 0.2477]], "relaxed_in": "r²SCAN", "before_relaxation": {"source": "a measured one from the Crystallography Open Database", "space_group": "P-1", "cell": {"a": 6.504, "b": 6.505, "c": 6.668, "alpha": 66.87, "beta": 83.89, "gamma": 87.95}, "sites": [["Na", "2i", 0.1467, 0.2852, 0.2437], ["Zn", "2i", 0.3531, 0.718, 0.3792], ["H", "2i", 0.03, 0.48, 0.89], ["P", "2i", 0.1421, 0.256, 0.7191], ["P", "2i", 0.3784, 0.8334, 0.8628], ["O", "2i", 0.0379, 0.7748, 0.3925], ["O", "2i", 0.0882, 0.3815, 0.8705], ["O", "2i", 0.2112, 0.0136, 0.8779], ["O", "2i", 0.2886, 0.7268, 0.7191], ["O", "2i", 0.3282, 0.3646, 0.5523], ["O", "2i", 0.3855, 0.6652, 0.0958], ["O", "2i", 0.422, 0.0476, 0.2523]]}}, "notes_on_the_results": {"notes": ["DFT reaches this structure both by itself and after a learned potential has taken the relaxation's first steps. No distortion of lower symmetry was looked for, except any that an order of spins or orbitals brings, so the crystal may be unstable against one.", "Through its 7 O, Na shares edges with 1 Na, 2 Zn and 1 P, and corners with 2 Zn and 5 P. Through its 6 O, Zn shares edges with 2 Na and 1 Zn, and corners with 2 Na and 6 P. Through its 4 O, P1 shares an edge with 1 Na, and corners with 2 Na, 3 Zn and 1 P (P–O–P 137°). Through its 4 O, P2 shares corners with 3 Na, 3 Zn and 1 P (P–O–P 137°).", "The relaxed crystal is itself among the listed phases, one from the Materials Project, and the Materials Project or the COD lists a sample in its space group.", "No moments survive from a start with parallel spins.", "The band gap is indirect, from a point near k = (0.54, 0.23, 0.46) to Γ. The least direct gap lies at Γ. Here k is in the reciprocal axes of the conventional cell."]}, "run_times": {"relaxation_and_ground_state": ["The learned potential PET-MAD, first guess at the structure, which DFT may not use (24 atoms): 16 s on 4 vCPUs (AMD EPYC).", "r²SCAN single point, 3 runs (24 atoms): from 12 s (48 k-points, spin-polarised) to 15 s (150 k-points) on 16 vCPUs (AMD EPYC), summing to 41 s.", "r²SCAN relaxation, 2 runs (24 atoms): 12 s (48 k-points, 6 steps) and 26 s (3×3×3 k-mesh, 21 steps) on 16 vCPUs (AMD EPYC).", "r²SCAN single point with band energies, 3 runs (24 atoms, 48 k-points): from 7 s (bands at 15 k-points) to 20 s (bands at 154 k-points) on 16 vCPUs (AMD EPYC), summing to 37 s.", "Together these used 32 vCPU-minutes."]}}